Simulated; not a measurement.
{"material": "amorphous SiO₂/largely crystalline HfO₂ with an oxide layer of 75% V and 25% Nb", "family": "dipole layers between amorphous silica and largely crystalline hafnia", "design": {"dopant": "V", "codopant": "Nb", "share": 25}, "added_cations_1e14_per_cm2": {"Nb": 1.81, "V": 5.44}, "method": "Learned potentials made this structure. NEP89 quenched the two films, and PET-MAD relaxed them, and then, with every mass set to 25 u, melted the middle of the stack at 5000 K, held it at 3200 K for 4.5 ps, cooled it to 1400 K in 9 ps and then to 100 K, and relaxed it. r²SCAN at 500 eV (PAW, Γ point, dipole correction) then relaxed it for up to 12 steps, towards 0.12 eV/Å. Atoms tagged 0 stayed where the potentials put them, and those tagged 2 moved as one body. The undoped stacks' and crystalline oxides' values were calculated beforehand in the DFT code, with the same PAW files. A threshold shift is the vacuum step of a blank, which is the same stack with a layer of HfO₂, less this stack's.", "check_against_measurements": "This method missed its check: for six elements, differences between mean shifts were 0.32 V off, where 0.25 was allowed and predicting no change gives 0.44. That supports a large change's direction, and not its size. The other quantities are unchecked. No measured shift was compared for Nb. No measured shift was compared for V.", "limits": "There is no silicon channel, gate metal or fixed charge, and the layer was put at the interface by hand. The potentials have no explicit long-range electrostatics. PET-MAD's energies favour large dipoles more than r²SCAN's do, so it probably exaggerates differences between layers. The slab's free faces can set its gap. The melt's height is fixed by an assumed volume for each oxide, which the added thickness mostly repeats.", "note": "This is one small glass. Its step scatters from glass to glass by 0.6 to 1.2 V, depending on the layer, so only the mean of many is a prediction. A state's shares are as the DFT code divides it among the atoms, and another division would give other shares.", "zero_of_the_shifts": "The blank only adds HfO₂ to HfO₂, which should shift nothing, yet its vacuum step lies 0.26 ± 0.05 V from that of the stack with no layer, for an unknown cause. So the zero of these shifts is unsure by about that much, and those from the blank were mostly more negative than the measured ones.", "threshold_shift_of_all_cells_V": {"mean": -0.271, "standard_error": 0.072, "cells": 125, "mean_from_the_stack_with_no_layer": -0.012}, "r2SCAN": {"vacuum_step_hafnia_less_silica_eV": 1.131, "slab_gap_eV": 2.001, "highest_filled_state_shares": {"Si": 0.0, "O": 0.95, "Hf": 0.04, "V": 0.01, "Nb": 0.0}, "lowest_empty_state_shares": {"Si": 0.0, "O": 0.25, "Hf": 0.03, "V": 0.72, "Nb": 0.0}, "threshold_shift_V": -2.758, "largest_force_left_eV_per_angstrom": 0.073, "dopants": {"Nb": {"effective_coordination_number": 4.73, "oxygen_bond_angstrom": 1.902, "share_of_its_oxygens_on_Si": 0.22, "share_of_its_oxygens_on_Hf": 0.44}, "V": {"effective_coordination_number": 3.94, "oxygen_bond_angstrom": 1.733, "share_of_its_oxygens_on_Si": 0.04, "share_of_its_oxygens_on_Hf": 0.78}}, "Si_O_Si_bridges": 45, "oxygens_on_one_Si": 5, "O_O_bonds": 0}, "structure_from_the_learned_potentials": {"cell_angstrom": [10.5, 10.5, 30.0], "elements": "Si Si O O Si O O Si O Si Si Si O O O O Si Si O O O O Si O O O O O Si O Si O O O O O Si O Si O Si O O O O O O O O O Si O Si Si Si Si O Si O O O O O Si Si O O O O O O Si O O O O O O Hf O O O O O Hf O O Hf O Hf O O Hf O O O Hf Hf O Hf Hf O O Hf O O O O Hf Hf O Hf Hf Hf O O O O Hf O O O O O O O Hf O Hf Hf O O Hf O O O O Hf Hf Hf O Hf O O O O O O O V O O V V O O Nb O O O O V O V O O V Nb O O O O", "tags": "1001111011100101110100101010010110101001110001111110100011100001001110101122122121122222211111211212222112122221212111122211111121222121212111221111111111111111111111111111", "positions_angstrom": [[5.917, 3.782, 13.657], [10.06, 7.42, 6.27], [2.42, 7.739, 7.408], [3.589, 8.063, 9.725], [9.178, 0.904, 11.702], [0.585, 3.462, 9.379], [3.934, 6.376, 11.576], [6.4, 3.985, 6.816], [5.592, 10.197, 10.403], [2.526, 1.462, 11.924], [7.04, 0.807, 13.811], [7.18, 6.887, 5.964], [9.618, 8.591, 7.322], [4.114, 1.155, 11.98], [2.889, 2.609, 8.332], [0.647, 9.256, 9.469], [0.651, 3.37, 10.997], [7.405, 5.183, 9.319], [6.654, 5.325, 5.874], [0.327, 4.875, 11.499], [2.307, 5.9, 5.613], [6.117, 7.909, 5.233], [4.89, 5.203, 11.018], [0.992, 3.598, 6.807], [4.166, 4.234, 9.959], [8.722, 7.001, 5.404], [9.908, 7.426, 10.852], [6.251, 1.048, 8.38], [8.091, 9.01, 7.687], [5.645, 4.319, 12.107], [3.432, 8.661, 8.259], [1.97, 0.602, 10.634], [1.914, 1.162, 13.38], [0.709, 1.144, 8.254], [6.132, 5.798, 9.993], [4.889, 4.062, 7.386], [9.621, 5.929, 11.335], [2.571, 5.163, 8.087], [4.986, 8.916, 5.858], [9.681, 9.288, 16.173], [1.529, 0.07, 9.165], [10.007, 9.981, 11.658], [0.806, 8.001, 5.366], [0.138, 6.085, 7.031], [6.625, 2.439, 6.235], [6.213, 10.261, 12.893], [7.963, 1.045, 10.58], [8.767, 5.93, 12.659], [10.116, 2.212, 11.469], [8.775, 5.314, 10.021], [3.292, 7.87, 11.301], [2.778, 10.134, 8.251], [0.33, 8.742, 10.974], [1.266, 2.675, 8.141], [3.678, 4.028, 8.453], [6.469, 0.862, 6.755], [7.221, 6.263, 19.302], [4.978, 10.283, 11.898], [6.214, 2.196, 13.728], [7.447, 4.266, 8.016], [7.717, 10.283, 6.699], [4.834, 8.659, 7.464], [3.55, 8.438, 5.172], [6.9, 0.234, 9.662], [1.484, 5.181, 6.861], [7.299, 7.582, 7.449], [2.13, 2.998, 11.537], [7.782, 9.446, 9.183], [8.511, 1.027, 13.15], [5.354, 0.035, 5.831], [4.092, 8.964, 12.156], [2.321, 7.546, 5.794], [2.695, 8.672, 18.768], [7.825, 6.714, 15.533], [3.548, 4.39, 24.778], [5.993, 7.884, 24.825], [5.196, 2.508, 20.424], [6.313, 6.133, 23.013], [7.43, 0.885, 23.293], [4.862, 5.046, 19.717], [3.592, 6.129, 22.817], [2.588, 0.738, 21.162], [1.936, 5.785, 19.377], [8.846, 9.632, 22.816], [7.43, 4.384, 23.299], [8.8, 7.885, 24.774], [3.547, 0.885, 24.768], [2.181, 7.882, 23.295], [5.988, 0.88, 24.818], [3.802, 4.112, 16.257], [8.1, 4.296, 17.423], [9.795, 6.44, 20.016], [3.494, 9.474, 20.509], [0.342, 4.675, 17.516], [8.794, 0.887, 24.77], [7.917, 4.548, 21.145], [3.178, 7.845, 16.842], [10.094, 6.132, 24.402], [2.313, 3.168, 18.811], [2.181, 4.384, 23.299], [4.846, 9.63, 24.397], [6.312, 2.635, 23.011], [1.066, 9.633, 23.015], [6.342, 8.238, 19.386], [10.341, 6.842, 14.754], [5.992, 4.38, 24.829], [2.696, 4.29, 21.297], [8.84, 2.638, 22.817], [4.844, 6.131, 24.405], [2.178, 0.884, 23.297], [3.591, 2.64, 22.818], [9.158, 2.747, 20.593], [7.433, 7.882, 23.298], [3.288, 2.516, 20.543], [1.062, 6.132, 23.008], [4.963, 7.564, 17.996], [5.745, 5.289, 16.852], [2.199, 7.872, 21.132], [9.106, 10.006, 20.759], [8.798, 4.39, 24.775], [3.594, 9.63, 22.812], [1.061, 2.633, 23.008], [7.878, 10.082, 19.107], [3.684, 1.781, 15.87], [10.181, 1.09, 20.85], [1.876, 8.648, 15.324], [8.074, 10.31, 16.929], [4.787, 7.644, 15.374], [10.093, 9.632, 24.404], [3.529, 6.047, 20.674], [0.743, 7.88, 24.825], [0.737, 0.884, 24.826], [4.843, 2.633, 24.404], [1.999, 3.535, 15.277], [0.741, 4.38, 24.825], [7.604, 0.968, 21.23], [3.55, 7.883, 24.767], [6.354, 1.136, 19.636], [10.092, 2.633, 24.402], [1.026, 7.621, 19.349], [4.941, 3.047, 17.625], [6.223, 4.212, 18.592], [6.317, 9.631, 23.005], [8.84, 6.135, 22.816], [9.681, 4.046, 15.324], [7.244, 4.501, 14.179], [1.717, 8.145, 11.627], [7.538, 2.744, 19.29], [10.084, 2.78, 18.658], [0.364, 8.098, 15.808], [5.436, 9.91, 20.167], [7.723, 7.94, 21.094], [0.953, 4.181, 19.006], [8.313, 6.21, 20.676], [3.094, 5.889, 16.656], [7.142, 8.472, 17.387], [6.126, 7.081, 16.424], [0.971, 1.189, 16.029], [0.929, 7.435, 17.31], [7.176, 0.09, 15.217], [3.76, 0.837, 18.844], [2.056, 1.856, 15.086], [8.777, 1.76, 16.75], [9.383, 3.341, 17.055], [4.631, 4.191, 14.491], [4.758, 7.686, 20.635], [4.411, 0.836, 17.268], [8.825, 5.5, 14.563], [0.171, 4.062, 20.594], [10.368, 9.106, 19.627], [6.152, 0.704, 17.592], [4.025, 9.853, 16.697]]}, "structure_after_r2SCAN": {"cell_angstrom": [10.5, 10.5, 30.0], "elements": "Si Si O O Si O O Si O Si Si Si O O O O Si Si O O O O Si O O O O O Si O Si O O O O O Si O Si O Si O O O O O O O O O Si O Si Si Si Si O Si O O O O O Si Si O O O O O O Si O O O O O O Hf O O O O O Hf O O Hf O Hf O O Hf O O O Hf Hf O Hf Hf O O Hf O O O O Hf Hf O Hf Hf Hf O O O O Hf O O O O O O O Hf O Hf Hf O O Hf O O O O Hf Hf Hf O Hf O O O O O O O V O O V V O O Nb O O O O V O V O O V Nb O O O O", "tags": "1001111011100101110100101010010110101001110001111110100011100001001110101122122121122222211111211212222112122221212111122211111121222121212111221111111111111111111111111111", "positions_angstrom": [[5.803, 3.824, 13.717], [10.06, 7.42, 6.27], [2.42, 7.739, 7.408], [3.579, 8.064, 9.721], [9.142, 0.936, 11.742], [0.565, 3.465, 9.365], [3.883, 6.378, 11.562], [6.4, 3.985, 6.816], [5.586, 10.226, 10.432], [2.481, 1.496, 11.946], [6.971, 0.867, 13.873], [7.18, 6.887, 5.964], [9.618, 8.591, 7.322], [4.058, 1.146, 12.004], [2.889, 2.609, 8.332], [0.63, 9.27, 9.472], [0.621, 3.393, 10.991], [7.391, 5.145, 9.358], [6.654, 5.325, 5.874], [0.316, 4.902, 11.488], [2.307, 5.9, 5.613], [6.117, 7.909, 5.233], [4.836, 5.187, 11.041], [0.992, 3.598, 6.807], [4.138, 4.23, 9.955], [8.722, 7.001, 5.404], [9.886, 7.445, 10.858], [6.251, 1.048, 8.38], [8.091, 9.01, 7.687], [5.513, 4.282, 12.141], [3.432, 8.661, 8.259], [1.944, 0.611, 10.648], [1.825, 1.288, 13.389], [0.709, 1.144, 8.254], [6.107, 5.742, 10.025], [4.889, 4.062, 7.386], [9.601, 5.955, 11.387], [2.571, 5.163, 8.087], [4.986, 8.916, 5.858], [9.394, 9.546, 16.496], [1.527, 0.076, 9.179], [9.979, 10.015, 11.659], [0.806, 8.001, 5.366], [0.138, 6.085, 7.031], [6.625, 2.439, 6.235], [6.174, 10.298, 12.941], [7.954, 1.059, 10.583], [8.777, 5.986, 12.719], [10.07, 2.251, 11.479], [8.744, 5.318, 10.074], [3.269, 7.879, 11.302], [2.778, 10.134, 8.251], [0.3, 8.768, 10.984], [1.266, 2.675, 8.141], [3.678, 4.028, 8.453], [6.469, 0.862, 6.755], [6.848, 6.414, 19.479], [4.955, 10.3, 11.93], [6.144, 2.247, 13.746], [7.447, 4.266, 8.016], [7.717, 10.283, 6.699], [4.834, 8.659, 7.464], [3.55, 8.438, 5.172], [6.892, 0.241, 9.68], [1.484, 5.181, 6.861], [7.299, 7.582, 7.449], [2.114, 3.019, 11.484], [7.764, 9.453, 9.175], [8.446, 1.046, 13.176], [5.354, 0.035, 5.831], [4.094, 8.957, 12.146], [2.321, 7.546, 5.794], [2.321, 8.822, 19.008], [7.366, 6.902, 15.452], [3.13, 4.508, 25.002], [5.575, 8.002, 25.05], [4.798, 2.568, 20.786], [5.895, 6.25, 23.238], [7.012, 1.002, 23.518], [4.503, 5.142, 19.947], [3.174, 6.247, 23.042], [2.19, 0.827, 21.373], [1.553, 5.906, 19.581], [8.428, 9.75, 23.041], [7.012, 4.501, 23.524], [8.382, 8.002, 24.998], [3.128, 1.003, 24.993], [1.763, 7.999, 23.519], [5.57, 0.998, 25.043], [3.59, 4.334, 16.304], [7.783, 4.537, 17.605], [9.412, 6.513, 20.262], [3.131, 9.56, 20.781], [0.044, 4.728, 17.709], [8.376, 1.004, 24.994], [7.508, 4.686, 21.352], [2.841, 8.016, 17.068], [9.676, 6.25, 24.627], [1.871, 3.226, 19.121], [1.763, 4.501, 23.524], [4.428, 9.748, 24.621], [5.894, 2.752, 23.235], [0.648, 9.751, 23.24], [5.959, 8.366, 19.557], [9.961, 7.14, 14.96], [5.574, 4.497, 25.053], [2.291, 4.414, 21.518], [8.422, 2.755, 23.041], [4.425, 6.248, 24.629], [1.76, 1.002, 23.522], [3.173, 2.758, 23.043], [8.709, 2.86, 20.812], [7.015, 8.0, 23.523], [2.906, 2.617, 20.831], [0.644, 6.249, 23.232], [4.611, 7.713, 18.152], [5.418, 5.497, 16.945], [1.81, 7.975, 21.353], [8.662, 10.13, 20.976], [8.38, 4.508, 24.999], [3.176, 9.748, 23.037], [0.643, 2.75, 23.232], [7.469, 10.256, 19.284], [3.25, 2.042, 16.076], [9.746, 1.202, 21.021], [1.53, 8.883, 15.572], [7.73, 10.541, 17.147], [4.428, 7.927, 15.539], [9.675, 9.749, 24.628], [3.153, 6.137, 20.894], [0.325, 7.998, 25.049], [0.319, 1.002, 25.051], [4.425, 2.75, 24.628], [1.83, 3.84, 15.064], [0.323, 4.498, 25.05], [7.166, 1.113, 21.42], [3.132, 8.001, 24.992], [5.905, 1.305, 19.808], [9.674, 2.751, 24.626], [0.654, 7.749, 19.587], [4.571, 3.296, 17.79], [5.887, 4.466, 18.732], [5.899, 9.749, 23.23], [8.422, 6.252, 23.041], [9.394, 4.332, 15.516], [7.11, 4.605, 14.156], [1.699, 8.177, 11.618], [7.076, 2.932, 19.467], [9.642, 2.968, 18.905], [0.026, 8.337, 16.068], [5.034, 10.028, 20.306], [7.328, 8.066, 21.306], [0.564, 4.267, 19.297], [7.919, 6.339, 20.905], [2.792, 6.068, 16.749], [6.801, 8.643, 17.52], [5.799, 7.314, 16.512], [0.503, 1.694, 15.871], [0.584, 7.587, 17.523], [7.04, 0.224, 15.311], [3.48, 1.108, 19.032], [1.774, 2.165, 15.043], [8.435, 1.974, 16.957], [9.063, 3.565, 17.261], [4.53, 4.219, 14.572], [4.388, 7.797, 20.824], [4.037, 1.075, 17.438], [8.579, 5.716, 14.66], [-0.234, 4.147, 20.871], [9.886, 9.131, 19.876], [5.785, 0.912, 17.7], [3.615, 10.079, 16.927]]}, "run_times": ["melt and quench of 2 cells with the learned potential PET-MAD, 64 runs (172 atoms): 3,737 to 7,446 s each on 4 vCPUs (AMD EPYC, Intel Xeon).", "r²SCAN relaxation, 128 runs (172 atoms): 113 to 1,363 s each on 16 vCPUs (AMD EPYC, Intel Xeon).", "HSE06 single point, 4 runs (172 atoms): 660 to 1,230 s each on 16 vCPUs (AMD EPYC, Intel Xeon)."]}